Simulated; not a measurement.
{"formula": "MnSb4S7", "space_group": "C2/m", "property": "electric field gradients and quadrupole couplings", "method": {"name": "r²SCAN+rVV10", "program": "dft", "known_error": "In our tests on 74 crystals, none a known magnet or with a U, 83 quadrupole couplings lay typically 10% from the measured ones, but small ones can be far off, and in four salts with nearly degenerate d orbitals Fe's Mössbauer splittings were mostly 1.6 to 3 times too large."}, "notes": ["The gradients are for atoms at rest. Vzz is the tensor's principal value of largest size. A coupling is the size of eQVzz/h, for the isotope's tabulated quadrupole moment Q (Stone, IAEA, INDC(NDS)-0833, 2021). A site's number counts its element's sites in the structure's order.", "Spin–orbit coupling is left out, which can move the gradients at and beside Sb. In our tests it moved some heavy elements' by next to nothing, and Bi's in Bi₂Se₃ by over half.", "The gradients are those of the magnetic state, whose order, uneven filling of the orbitals or slight distortion can give a site a gradient or an asymmetry that the structure's symmetry forbids. Where it makes a site's atoms differ, the largest is given. An NQR line leaves out the hyperfine field of that order, which would split it.", "The remaining notes are on the crystal's structure and ground state.", "A non-collinear magnetic order, of which none was calculated, may be lower.", "Without a U, the gap in r²SCAN+rVV10 of a compound with moments on an open d shell can be several times too narrow.", "With spin–orbit coupling a gap in r²SCAN+rVV10 is usually too narrow, so it needn't be nearer the real one than the gap without.", "r²SCAN+rVV10 can choose the wrong magnetic order, or give one to a crystal that really has none."], "structure": {"cell": {"a": 12.664, "b": 3.867, "c": 11.954, "beta": 104.56}, "sites": [["Mn", "2a", 0, 0, 0], ["Sb", "4i", 0.1232, 0, 0.4339], ["Sb", "4i", 0.3255, 0, 0.1546], ["S", "2d", 0, 0.5, 0.5], ["S", "4i", 0.0314, 0, 0.8047], ["S", "4i", 0.2545, 0, 0.6334], ["S", "4i", 0.3513, 0, 0.9545]], "relaxed_in": "r²SCAN+rVV10", "starting_structure": "a calculated one, made by putting other elements into a structure from the Materials Project or the Crystallography Open Database and relaxing it with the learned potential PET-OMat"}, "values": {"sites": {"Mn": {"Vzz_1e21_V_per_m2": -4.98, "asymmetry": 0.09, "isotope": "55Mn", "quadrupole_coupling_size_MHz": 39.7, "highest_NQR_line_MHz": 11.9}, "Sb1": {"Vzz_1e21_V_per_m2": -4.15, "asymmetry": 0.27, "Vzz_axis": "at 18° to its shortest bond (to S)", "isotope": "121Sb", "quadrupole_coupling_size_MHz": 54.5, "highest_NQR_line_MHz": 16.1}, "Sb2": {"Vzz_1e21_V_per_m2": -19.9, "asymmetry": 0.14, "Vzz_axis": "at 24° to its shortest bond (to S)", "isotope": "121Sb", "quadrupole_coupling_size_MHz": 262, "highest_NQR_line_MHz": 78.2}, "S1": {"Vzz_1e21_V_per_m2": -14.2, "asymmetry": 0.03, "isotope": "33S", "quadrupole_coupling_size_MHz": 23.8, "highest_NQR_line_MHz": 11.9}, "S2": {"Vzz_1e21_V_per_m2": -8.48, "asymmetry": 0.32, "isotope": "33S", "quadrupole_coupling_size_MHz": 14.2, "highest_NQR_line_MHz": 7.24}, "S3": {"Vzz_1e21_V_per_m2": 3.27, "asymmetry": 0.11, "isotope": "33S", "quadrupole_coupling_size_MHz": 5.49, "highest_NQR_line_MHz": 2.75}, "S4": {"Vzz_1e21_V_per_m2": 8.26, "asymmetry": 0.29, "isotope": "33S", "quadrupole_coupling_size_MHz": 13.9, "highest_NQR_line_MHz": 7.03}}}, "ground_state": {"method": "r²SCAN+rVV10", "program": "dft", "energy_above_hull_meV_per_atom": 21, "magnetic_order": "antiferromagnetic"}, "notes_on_the_results": {"notes": ["By Löwdin's projections, Sb1's p orbital along the axis of Vzz holds 0.78 electrons, and the two across it 0.76 each on average; Sb2's p orbital along the axis of Vzz holds 0.88 electrons, and the two across it 0.73 each on average. These counts move charge from anions to cations, so they compare only between sites with like neighbours, and to about 0.03 electron. In our tests an imbalance of under 0.2 electron followed the gradient poorly."]}, "run_times": {"this_property": ["r²SCAN+rVV10 single point with electric field gradients (24 atoms, 90 k-points, spin-polarised): 56 s on 16 vCPUs (AMD EPYC).", "r²SCAN+rVV10 single point (24 atoms, 90 k-points, spin-polarised): 70 s on 16 vCPUs (AMD EPYC).", "Together these used 34 vCPU-minutes."]}}